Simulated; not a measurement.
{"formula": "Tl2AgVCl6", "space_group": "C2/m", "property": "altermagnetism and spin splitting", "method": {"name": "r²SCAN+U+rVV10 (U = 1 eV on V)", "program": "dft", "known_error": "Its classing of a given order agreed with a second analysis for all 137 antiferromagnets in our tests, so it is as sure as the calculated order and structure."}, "notes": ["In the calculated order, spins are opposed in all of the V–V pairs at 6.44 Å and in none at 6.87 Å. The real crystal's pattern can be another.", "The values leave out spin–orbit coupling.", "The remaining notes are on the crystal's structure and ground state.", "In our tests on five chlorides and bromides, the gap in r²SCAN with a U was up to 1.5 eV too narrow.", "r²SCAN+U+rVV10 can choose the wrong magnetic order, or give one to a crystal that really has none.", "With a U, an order of the d orbitals can distort a crystal far more than it really does."], "values": {"is_altermagnet": false, "largest_spin_moment_within_a_sphere_μB": 1.76}, "structure": {"cell": {"a": 11.955, "b": 6.867, "c": 6.44, "beta": 91.46}, "sites": [["Tl", "4i", 0.3348, 0, 0.6846], ["Ag", "2a", 0, 0, 0], ["V", "2c", 0, 0, 0.5], ["Cl", "4i", 0.1638, 0, 0.2903], ["Cl", "8j", 0.0833, 0.2476, 0.7149]], "relaxed_in": "r²SCAN+U+rVV10 (U = 1 eV on V)", "starting_structure": "a calculated one, made by putting other elements into a structure from the Materials Project or the Crystallography Open Database and relaxing it with the learned potential PET-OMat"}, "ground_state": {"method": "r²SCAN+U+rVV10", "program": "dft", "energy_above_hull_meV_per_atom": 20, "magnetic_order": "antiferromagnetic"}, "notes_on_the_results": {"notes": ["It isn't an altermagnet, since a translation takes one spin's atoms to the other's, which makes the two spins' bands the same at every k-point. None of the orders that were searched is one.", "The remaining notes are on the crystal's structure and ground state.", "The crystal's relaxation began in space group P-3m1 with 10 atoms in the primitive cell, and didn't keep that symmetry."]}}